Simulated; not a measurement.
{"property": "hyperfine couplings of a paramagnetic defect, as ESR and ENDOR would see them", "host": "wurtzite ZnO", "formula": "ZnO", "defect": "Li on a site of Zn next to a vacancy of Zn", "symbol": "Li_Zn–v_Zn", "charge": -2, "spin_S": "1/2", "method": "Every coupling is calculated by DFT, and not measured, in the plane-wave PAW program VASP 6.6.1 (a patched build), with the tensors as in Szász, Hornos, Marsman and Gali (Phys. Rev. B 88, 075202). Each is under its method's name: the screened hybrid HSE06; DD-PBE0, an unscreened hybrid with a share of 1/ε∞ = 0.229 of exact exchange (with ε∞ from r²SCAN in our DFT code); the meta-GGA r²SCAN; or the GGA PBEsol. With less exact exchange a trapped carrier tends to spread further. The cell has 140 sites, on r²SCAN's lattice from our DFT code, with the Γ point alone, a cutoff of 435 eV and the PAW files Li_sv_GW, O and Zn_GW. The starting structure and the spin came from an earlier search over sites, shapes and spins, in r²SCAN and HSE06 in our DFT code. HSE06 relaxed it at that spin, aiming at forces under 0.05 eV/Å. Each method was then made self-consistent at that one structure and spin, from HSE06's orbitals. To show the one k-point's error, which is probably smaller in the hybrids, PBEsol was also run on a 2×2×2 Monkhorst–Pack mesh. The contact term includes VASP's perturbative term for the core's polarisation at O, which VASP finds with a GGA's potential in every method. It leaves out the frozen core's polarisation at Zn. The calculation is scalar-relativistic, with no spin–orbit coupling, and so has no g shift and no orbital term. It has no vibrations either. Nuclear spins, moments and abundances are from EasySpin's table, after Stone (IAEA INDC(NDS)-0658 and 0650). For Zn the quadrupole moment is from Stone's later table (INDC(NDS)-0833).", "lab_check": "For nuclei other than transition-metal guests' own, the method passed its check against 73 measured couplings of 45 centres: HSE06's median error in a coupling's size was 7%, with 65 within 30%. DD-PBE0's was 7%, r²SCAN's 10% and PBEsol's 19%. HSE06's median error in 16 measured quadrupole couplings' sizes was 8%, and 58 of 71 centres had the point group of their source's model. Signs weren't checked, and many of the measured values were read from abstracts or from others' tables. Another 8 measured centres have no finished calculation.", "known_error": "In tests in HSE06 on a few centres, the largest coupling of the atom with the most spin changed by up to 7% in a cell twice as large (5 centres, in SiC, AlN, Si₃N₄ and HfO₂), by up to 3% with a higher cutoff and finer grids (9 centres), and by under 1% when relaxed further (10). In the first two of those tests, weaker couplings changed by up to 11% and 6%. All of those were at the Γ point. For five more centres in smaller cells of InGaZnO₄, In₂O₃ and ZnO, three of them at a mean-value point, the higher cutoff and finer grids changed none by over 4%. In narrower gaps the spin reaches further, and the errors are larger: for Se⁺ in Si, in PBEsol, 512 sites on a mesh changed the nearest Si's coupling by about 20%, and a weaker one by over a factor of two. Each PAW file was tested on a few small radicals or free ions, against all-electron X2C in PySCF in the same functional, with the coupling's operator by our own code. Each isotope below has VASP's error in a for the worst test with s-like spin, and for the worst with pure p or d spin, whose a comes from polarisation alone, where there was such a test. Those errors are percentages of the all-electron HSE06 value, and a positive one lies on the side away from zero. With p or d spin, much of r²SCAN's and PBEsol's difference from HSE06 in a is this error in the core's treatment, so b and the atoms' spins compare the functionals more fairly. The field gradients weren't tested in that way. Quadrupole couplings of B, Zn, Ga, Ge and In may be somewhat off. Searching 61 defects again, with three times the random moves, found a lower state at 7 of their 183 stable charges (4%).", "definitions": "Couplings are for H = S·A·I, with the state's whole spin S, and include the sign of the isotope's magnetic moment. The isotropic part a is the contact term. The axial part b is half of the dipolar principal value of largest size, so an axial tensor has a + 2b along its axis and a − b across it. At g = 2, 28.0 MHz splits a line by 1 mT. Vzz is the electric field gradient's principal value of largest size, and η is |Vxx − Vyy|/|Vzz|. In the methods other than HSE06, b and Vzz are from the principal values whose axes lie nearest to HSE06's. An atom's spin is the net spin, in electrons, of all the space that is nearer to it than to any other atom, so a vacancy's is shared among its neighbours. The parts by angular momentum are those within its PAW sphere, which misses much of a diffuse orbital and can take in some of a neighbour's. Places are in Å from the defect's middle. They and the axes are in the Cartesian frame of the primitive cell below. A small v is a vacancy.", "notes": ["The quadrupole coupling of Li may be somewhat too large. "], "structure_in_HSE06": {"in_words": "One Li lies on a 4-fold site of Zn, with 4 O at 1.92 to 1.98 Å. A 4-fold site of Zn is empty, 3.31 Å from the Li.", "atoms_as_element_x_y_z_spin": ["Li -1.65 0.05 0.04 0.00", "O -1.60 1.84 -0.65 0.00", "O -1.60 -0.04 1.96 0.00", "O -3.18 -0.97 -0.65 0.02", "O -0.23 -1.10 -0.74 0.91", "O 3.39 -1.08 -0.71 0.01", "O 1.64 1.99 -0.71 0.01", "O 1.64 -0.06 2.24 0.00"]}, "spin_on_all_atoms_by_element": {"HSE06": {"Li": 0.0, "O": 0.99, "Zn": 0.01}, "DD-PBE0": {"Li": 0.0, "O": 0.99, "Zn": 0.01}, "r²SCAN": {"Li": 0.0, "O": 0.97, "Zn": 0.04}, "PBEsol": {"Li": 0.0, "O": 0.91, "Zn": 0.09}, "PBEsol on the mesh": {"Li": 0.0, "O": 0.92, "Zn": 0.08}}, "isotopes": {"⁷Li": {"I": "3/2", "γ/2π_MHz/T": 16.548, "Q_barn": -0.04, "natural_abundance_percent": 92.41, "tests_on_radicals": {"with s-like spin": {"all_electron_a_in_HSE06_MHz": 385, "VASP's_error_percent": {"HSE06": -5, "r²SCAN": -7, "PBEsol": -4}}}}, "¹⁷O": {"I": "5/2", "γ/2π_MHz/T": -5.774, "Q_barn": -0.0256, "natural_abundance_percent": 0.038, "tests_on_radicals": {"with s-like spin": {"all_electron_a_in_HSE06_MHz": -275, "VASP's_error_percent": {"HSE06": 3, "r²SCAN": 15, "PBEsol": 6}}, "with pure p spin": {"all_electron_a_in_HSE06_MHz": -58.8, "VASP's_error_percent": {"HSE06": 5, "r²SCAN": 69, "PBEsol": 19}}, "VASP's_error_in_b_in_HSE06_percent": 2}}, "⁶⁷Zn": {"I": "5/2", "γ/2π_MHz/T": 2.669, "Q_barn": 0.122, "natural_abundance_percent": 4.1, "tests_on_radicals": {"with s-like spin": {"all_electron_a_in_HSE06_MHz": 577, "VASP's_error_percent": {"HSE06": -2, "r²SCAN": -1, "PBEsol": 0}}, "VASP's_error_in_b_in_HSE06_percent": 3}}}, "about_the_shells": "No symmetry was imposed on the runs. The approximate point group has those of the crystal's operations that keep the nearby atoms within 0.07 Å (0.2 Å in a flexible network, if its bonds match), and the main spins and their couplings within 15%, in HSE06 or on a mesh if one was run. Spins and tensors are averaged over it, since the supercell and its k-point often have less symmetry than the defect. Where they split like nuclei by more than that, the group found is too low. A shell is the nuclei of one element that lie about as far from the defect's middle and whose principal values match within about 5% of the largest, by symmetry or by chance. Its values are their mean, and its place, neighbours and axis are those of one of them. Only the defect's own atoms, those with the most spin and the most strongly coupled are given, and none that lies nearly as close to the defect's image in the next cell. The values are for one frozen structure, whose spin can be gathered on fewer atoms than ESR finds. A real centre that hops or tunnels between like distortions shows their average, and one on another of the host's sites may differ.", "approximate_point_group": "C1", "shells": [{"nucleus": "⁷Li", "count": 1, "role": "the defect's own", "place_Å": "-1.65 0.05 0.04", "from_the_nearest_atom_with_the_most_spin_Å": 1.98, "neighbours": "4 O at 1.92 to 1.98 Å", "spin_on_each_atom": {"HSE06": -0.002, "DD-PBE0": -0.002, "r²SCAN": -0.004, "PBEsol": -0.002, "PBEsol on the mesh": -0.002}, "spin_in_its_sphere_in_HSE06": {"p": -0.001}, "isotropic_a_MHz": {"HSE06": -3.14, "DD-PBE0": -3.15, "PBEsol": -2.39, "PBEsol on the mesh": -2.57}, "axial_b_MHz": {"HSE06": 3.02, "DD-PBE0": 3.0, "r²SCAN": 2.53, "PBEsol": 1.81, "PBEsol on the mesh": 1.88}, "principal_values_in_HSE06_MHz": [-6.56, -5.77, 2.9], "axis_of_b_in_HSE06": "0.68 -0.61 -0.41", "quadrupole_coupling_eQVzz/h_MHz": {"HSE06": -0.13, "DD-PBE0": -0.13, "r²SCAN": -0.11, "PBEsol": -0.08, "PBEsol on the mesh": -0.08}}, {"nucleus": "¹⁷O", "count": 1, "role": "the one with the most spin in HSE06", "place_Å": "-0.23 -1.10 -0.74", "neighbours": "2 Zn at 1.97 Å and 1 Li at 1.98 Å", "spin_on_each_atom": {"HSE06": 0.914, "DD-PBE0": 0.906, "r²SCAN": 0.782, "PBEsol": 0.569, "PBEsol on the mesh": 0.587}, "spin_in_its_sphere_in_HSE06": {"s": 0.013, "p": 0.714}, "isotropic_a_MHz": {"HSE06": -52.5, "DD-PBE0": -50.8, "r²SCAN": -95.7, "PBEsol": -21.3, "PBEsol on the mesh": -22.4}, "core's_part_of_a_in_HSE06_MHz": 114, "axial_b_MHz": {"HSE06": -133, "DD-PBE0": -132, "r²SCAN": -115, "PBEsol": -81.2, "PBEsol on the mesh": -83.8}, "principal_values_in_HSE06_MHz": [-318, 81.1, 79.1], "axis_of_b_in_HSE06": "0.86 0.42 0.29", "quadrupole_coupling_eQVzz/h_MHz": {"HSE06": -14.6, "DD-PBE0": -14.5, "r²SCAN": -11.9, "PBEsol": -6.93, "PBEsol on the mesh": -7.31}, "η_in_HSE06": 0.25}, {"nucleus": "⁶⁷Zn", "count": 1, "place_Å": "0.05 -2.90 0.01", "from_the_nearest_atom_with_the_most_spin_Å": 1.97, "neighbours": "4 O at 1.95 to 1.97 Å", "spin_on_each_atom": {"HSE06": 0.004, "DD-PBE0": 0.005, "r²SCAN": 0.01, "PBEsol": 0.014, "PBEsol on the mesh": 0.014}, "spin_in_its_sphere_in_HSE06": {"s": -0.005, "p": -0.007, "d": 0.015}, "isotropic_a_MHz": {"HSE06": -20.8, "DD-PBE0": -20.7, "r²SCAN": -23.0, "PBEsol": -19.6, "PBEsol on the mesh": -19.5}, "axial_b_MHz": {"HSE06": -1.72, "DD-PBE0": -1.8, "r²SCAN": -2.35, "PBEsol": -2.4, "PBEsol on the mesh": -2.42}, "principal_values_in_HSE06_MHz": [-24.3, -19.4, -18.8], "axis_of_b_in_HSE06": "-0.42 0.22 0.88", "quadrupole_coupling_eQVzz/h_MHz": {"HSE06": 9.23, "DD-PBE0": 9.3, "r²SCAN": 9.39, "PBEsol": 9.17, "PBEsol on the mesh": 9.13}, "η_in_HSE06": 0.36}, {"nucleus": "⁶⁷Zn", "count": 1, "place_Å": "0.06 -0.95 -2.69", "from_the_nearest_atom_with_the_most_spin_Å": 1.97, "neighbours": "4 O at 1.93 to 1.98 Å", "spin_on_each_atom": {"HSE06": 0.007, "DD-PBE0": 0.008, "r²SCAN": 0.015, "PBEsol": 0.019, "PBEsol on the mesh": 0.02}, "spin_in_its_sphere_in_HSE06": {"s": -0.005, "p": -0.007, "d": 0.018}, "isotropic_a_MHz": {"HSE06": -20.3, "DD-PBE0": -20.2, "r²SCAN": -22.7, "PBEsol": -19.4, "PBEsol on the mesh": -19.4}, "axial_b_MHz": {"HSE06": 2.1, "DD-PBE0": 2.21, "r²SCAN": 3.1, "PBEsol": 3.31, "PBEsol on the mesh": 3.36}, "principal_values_in_HSE06_MHz": [-23.5, -21.2, -16.1], "axis_of_b_in_HSE06": "0.68 0.37 -0.63", "quadrupole_coupling_eQVzz/h_MHz": {"HSE06": 8.04, "DD-PBE0": 7.93, "r²SCAN": 5.91, "PBEsol": 4.0, "PBEsol on the mesh": 4.06}, "η_in_HSE06": 0.35}, {"nucleus": "¹⁷O", "count": 1, "place_Å": "-3.18 -0.97 -0.65", "from_the_nearest_atom_with_the_most_spin_Å": 2.95, "neighbours": "3 Zn at 1.93 to 1.94 Å and 1 Li at 1.96 Å", "spin_on_each_atom": {"HSE06": 0.025, "DD-PBE0": 0.026, "r²SCAN": 0.041, "PBEsol": 0.051, "PBEsol on the mesh": 0.049}, "spin_in_its_sphere_in_HSE06": {"s": 0.001, "p": 0.023}, "isotropic_a_MHz": {"HSE06": -6.43, "DD-PBE0": -6.25, "r²SCAN": -8.12, "PBEsol": -4.12, "PBEsol on the mesh": -4.65}, "core's_part_of_a_in_HSE06_MHz": 3.7, "axial_b_MHz": {"HSE06": -4.65, "DD-PBE0": -4.88, "r²SCAN": -7.35, "PBEsol": -8.46, "PBEsol on the mesh": -8.14}, "principal_values_in_HSE06_MHz": [-15.7, -1.86, -1.71], "axis_of_b_in_HSE06": "0.99 -0.08 -0.10", "quadrupole_coupling_eQVzz/h_MHz": {"HSE06": 2.73, "DD-PBE0": 2.74, "r²SCAN": 2.59, "PBEsol": 2.43, "PBEsol on the mesh": 2.55}, "η_in_HSE06": 0.14}, {"nucleus": "¹⁷O", "count": 1, "place_Å": "-1.57 -3.79 -0.66", "from_the_nearest_atom_with_the_most_spin_Å": 3.01, "neighbours": "4 Zn at 1.97 to 1.99 Å", "spin_on_each_atom": {"HSE06": 0.019, "DD-PBE0": 0.02, "r²SCAN": 0.029, "PBEsol": 0.036, "PBEsol on the mesh": 0.035}, "spin_in_its_sphere_in_HSE06": {"s": 0.001, "p": 0.018}, "isotropic_a_MHz": {"HSE06": -3.69, "DD-PBE0": -3.46, "r²SCAN": -3.9, "PBEsol": -1.16, "PBEsol on the mesh": -1.88}, "core's_part_of_a_in_HSE06_MHz": 3.02, "axial_b_MHz": {"HSE06": -3.81, "DD-PBE0": -3.97, "r²SCAN": -5.54, "PBEsol": -6.2, "PBEsol on the mesh": -6.0}, "principal_values_in_HSE06_MHz": [-11.3, 0.15, 0.09], "axis_of_b_in_HSE06": "0.61 0.79 0.05", "quadrupole_coupling_eQVzz/h_MHz": {"HSE06": 0.23, "DD-PBE0": 0.24, "r²SCAN": 0.27, "PBEsol": 0.27, "PBEsol on the mesh": 0.25}, "η_in_HSE06": 0.79}, {"nucleus": "⁶⁷Zn", "count": 1, "place_Å": "-3.18 -2.80 -0.04", "from_the_nearest_atom_with_the_most_spin_Å": 3.48, "neighbours": "4 O at 1.93 to 1.99 Å", "spin_on_each_atom": {"HSE06": -0.001, "DD-PBE0": -0.001, "r²SCAN": -0.001, "PBEsol": 0.002, "PBEsol on the mesh": 0.001}, "isotropic_a_MHz": {"HSE06": -1.38, "DD-PBE0": -1.41, "r²SCAN": -2.58, "PBEsol": -3.21, "PBEsol on the mesh": -2.83}, "axial_b_MHz": {"HSE06": 0.09, "DD-PBE0": 0.09, "r²SCAN": 0.11, "PBEsol": 0.17, "PBEsol on the mesh": 0.16}, "principal_values_in_HSE06_MHz": [-1.5, -1.45, -1.2], "axis_of_b_in_HSE06": "0.82 0.44 -0.36", "quadrupole_coupling_eQVzz/h_MHz": {"HSE06": -7.7, "DD-PBE0": -7.67, "r²SCAN": -7.31, "PBEsol": -7.23, "PBEsol on the mesh": -7.26}, "η_in_HSE06": 0.13}, {"nucleus": "⁶⁷Zn", "count": 1, "place_Å": "-3.17 -0.96 -2.59", "from_the_nearest_atom_with_the_most_spin_Å": 3.48, "neighbours": "4 O at 1.94 to 1.99 Å", "spin_on_each_atom": {"HSE06": -0.001, "DD-PBE0": -0.001, "r²SCAN": -0.001, "PBEsol": 0.001, "PBEsol on the mesh": 0.001}, "isotropic_a_MHz": {"HSE06": -0.99, "DD-PBE0": -1.0, "r²SCAN": -1.79, "PBEsol": -2.4, "PBEsol on the mesh": -2.19}, "axial_b_MHz": {"HSE06": 0.09, "DD-PBE0": 0.09, "r²SCAN": 0.1, "PBEsol": 0.03, "PBEsol on the mesh": 0.14}, "principal_values_in_HSE06_MHz": [-1.11, -1.05, -0.8], "axis_of_b_in_HSE06": "0.84 0.04 0.54", "quadrupole_coupling_eQVzz/h_MHz": {"HSE06": -5.91, "DD-PBE0": -5.9, "r²SCAN": -5.61, "PBEsol": -5.55, "PBEsol on the mesh": -5.58}, "η_in_HSE06": 0.39}], "agreement_between_methods": {"about": "Each is against HSE06. The overlap is 1 − Σ|s − s′|/Σ(|s| + |s′|) over all atoms, and is 1 where their spins are the same. The counts and the mean are over the shells above that have a principal value of 5 MHz or more in HSE06, and the mean is of the changes' sizes, in the principal value whose axis lies nearest to that of HSE06's largest. DD-PBE0 has nearly HSE06's share of exact exchange in this host, so their agreement is little test.", "DD-PBE0": {"overlap_of_the_atoms'_spins": 0.99, "shells_with_the_same_sign_of_a": "6 of 6", "same_strongest_shell": true, "mean_change_in_the_largest_principal_value_percent": 1}, "r²SCAN": {"overlap_of_the_atoms'_spins": 0.87, "shells_with_the_same_sign_of_a": "5 of 5", "same_strongest_shell": true, "mean_change_in_the_largest_principal_value_percent": 22}, "PBEsol": {"overlap_of_the_atoms'_spins": 0.66, "shells_with_the_same_sign_of_a": "6 of 6", "same_strongest_shell": true, "mean_change_in_the_largest_principal_value_percent": 21}}, "host_crystal": {"space_group": "P6_3mc", "primitive_cell_Å": ["3.2354 0.0000 0.0000", "-1.6177 2.8020 0.0000", "0.0000 0.0000 5.2115"], "supercell_matrix": [[2, 4, -1], [1, -3, -1], [-4, -3, -1]], "nearest_image_Å": 12.4}, "run_times": ["a rough start in PBEsol or PBEsol+U, an HSE06 relaxation, and the couplings in HSE06 and then in the three other methods, and in PBEsol on a mesh, in VASP (139 atoms): 3,684 s on 32 vCPUs (AMD EPYC)."]}